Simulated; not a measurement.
{"formula": "Ca2LaTi2O7", "space_group": "I4/mmm", "property": "a calculation that gave no result", "of": {"calculation": "the spins' linear response", "settings": {"transition": "Néel", "functional": "r2SCAN"}}, "method": {"name": "the spins' linear response, for the crystal as relaxed in r²SCAN+U (U = 1.4 eV on Ti)", "program": "dft"}, "notes": ["The remaining notes are on the crystal's structure and ground state.", "r²SCAN+U can choose the wrong magnetic order, or give one to a crystal that really has none."], "caution": "The crystal's structure or ground state is in some doubt; see the notes after the results.", "structure": {"cell": {"a": 3.911, "c": 19.509}, "sites": [["Ca", "4e", 0, 0, 0.1844], ["La", "2a", 0, 0, 0], ["Ti", "4e", 0, 0, 0.396], ["O", "2b", 0, 0, 0.5], ["O", "4e", 0, 0, 0.2985], ["O", "8g", 0, 0.5, 0.0968]], "relaxed_in": "r²SCAN+U (U = 1.4 eV on Ti)", "starting_structure": "a calculated one, made by putting other elements into a structure from the Materials Project or the Crystallography Open Database and relaxing it with the learned potential PET-OMat"}, "ground_state": {"method": "r²SCAN+U", "program": "dft", "energy_above_hull_meV_per_atom": 52, "magnetic_order": "antiferromagnetic"}, "notes_on_the_results": {"notes": ["The calculation in r²SCAN gave no ordering temperature. The response leaves out the U with which the crystal was relaxed. In this calculation the moments die, so there is nothing to couple.", "The remaining notes are on the crystal's structure and ground state.", "In its magnetic order, a distortion strains the crystal by up to 0.3%, which is averaged out in the structure that is given.", "The ground state's Fermi level lies about 0.9 eV above a gap of about 2.7 eV, with 2 electrons between them for every 24 atoms.", "The crystal comes out as a metal with its U, which suits insulators: a U favours moments, and an order of charges or orbitals that would open a gap can be missed."]}, "run_times": {"this_calculation": ["r²SCAN single point (24 atoms, 60 k-points, spin-polarised, light settings): 21 s on 16 vCPUs (AMD EPYC)."]}}